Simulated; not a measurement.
{"formula": "Zn3Fe4Mo6O24", "space_group": "P-1", "property": "electric field gradients and quadrupole couplings", "method": {"name": "r²SCAN+U (U = 2.5 eV on Fe and 2.7 eV on Mo)", "program": "dft", "known_error": "In our tests on 74 crystals, none a known magnet or with a U, 83 quadrupole couplings lay typically 10% from the measured ones, but small ones can be far off, and in four salts with nearly degenerate d orbitals Fe's Mössbauer splittings were mostly 1.6 to 3 times too large."}, "notes": ["The gradients are for atoms at rest. Vzz is the tensor's principal value of largest size. A coupling is the size of eQVzz/h, for the isotope's tabulated quadrupole moment Q (Stone, IAEA, INDC(NDS)-0833, 2021). A site's number counts its element's sites in the structure's order.", "The gradients are those of the magnetic state, whose order, uneven filling of the orbitals or slight distortion can give a site a gradient or an asymmetry that the structure's symmetry forbids. Where it makes a site's atoms differ, the largest is given. An NQR line leaves out the hyperfine field of that order, which would split it.", "The remaining notes are on the crystal's structure and ground state.", "The gap in r²SCAN+U may be too narrow, but a U on Mo or W can also open a gap in a crystal that is really a metal.", "r²SCAN+U can choose the wrong magnetic order, or give one to a crystal that really has none."], "caution": "Some of these results are doubtful; see the notes after them.", "values": {"sites": {"Zn1": {"Vzz_1e21_V_per_m2": 13.3, "asymmetry": 0.36, "Vzz_axis": "at 90° to its shortest bond (to O)", "isotope": "67Zn", "quadrupole_coupling_size_MHz": 39.1, "highest_NQR_line_MHz": 11.4}, "Zn2": {"Vzz_1e21_V_per_m2": 4.72, "asymmetry": 0.5, "Vzz_axis": "at 83° to its shortest bond (to O)", "isotope": "67Zn", "quadrupole_coupling_size_MHz": 13.9, "highest_NQR_line_MHz": 4.0}, "Fe1": {"Vzz_1e21_V_per_m2": 14.8, "asymmetry": 0.24}, "Fe2": {"Vzz_1e21_V_per_m2": 17.2, "asymmetry": 0.05}, "Mo1": {"Vzz_1e21_V_per_m2": 6.97, "asymmetry": 0.81, "isotope": "95Mo", "quadrupole_coupling_size_MHz": 3.71, "highest_NQR_line_MHz": 1.01}, "Mo2": {"Vzz_1e21_V_per_m2": 3.55, "asymmetry": 0.86, "isotope": "95Mo", "quadrupole_coupling_size_MHz": 1.89, "highest_NQR_line_MHz": 0.511}, "Mo3": {"Vzz_1e21_V_per_m2": -2.49, "asymmetry": 0.92, "isotope": "95Mo", "quadrupole_coupling_size_MHz": 1.32, "highest_NQR_line_MHz": 0.355}, "O1": {"Vzz_1e21_V_per_m2": 4.01, "asymmetry": 0.8, "isotope": "17O", "quadrupole_coupling_size_MHz": 2.48, "highest_NQR_line_MHz": 0.678}, "O2": {"Vzz_1e21_V_per_m2": 3.06, "asymmetry": 0.3, "isotope": "17O", "quadrupole_coupling_size_MHz": 1.89, "highest_NQR_line_MHz": 0.558}, "O3": {"Vzz_1e21_V_per_m2": 3.1, "asymmetry": 0.2, "isotope": "17O", "quadrupole_coupling_size_MHz": 1.92, "highest_NQR_line_MHz": 0.57}, "O4": {"Vzz_1e21_V_per_m2": 3.26, "asymmetry": 0.34, "isotope": "17O", "quadrupole_coupling_size_MHz": 2.02, "highest_NQR_line_MHz": 0.592}, "O5": {"Vzz_1e21_V_per_m2": -4.53, "asymmetry": 0.59, "isotope": "17O", "quadrupole_coupling_size_MHz": 2.81, "highest_NQR_line_MHz": 0.794}, "O6": {"Vzz_1e21_V_per_m2": -5.32, "asymmetry": 0.39, "isotope": "17O", "quadrupole_coupling_size_MHz": 3.29, "highest_NQR_line_MHz": 0.96}, "O7": {"Vzz_1e21_V_per_m2": 2.64, "asymmetry": 0.51, "isotope": "17O", "quadrupole_coupling_size_MHz": 1.64, "highest_NQR_line_MHz": 0.469}, "O8": {"Vzz_1e21_V_per_m2": -3.94, "asymmetry": 0.71, "isotope": "17O", "quadrupole_coupling_size_MHz": 2.44, "highest_NQR_line_MHz": 0.677}, "O9": {"Vzz_1e21_V_per_m2": 3.44, "asymmetry": 0.83, "isotope": "17O", "quadrupole_coupling_size_MHz": 2.13, "highest_NQR_line_MHz": 0.579}, "O10": {"Vzz_1e21_V_per_m2": 3.56, "asymmetry": 0.69, "isotope": "17O", "quadrupole_coupling_size_MHz": 2.21, "highest_NQR_line_MHz": 0.614}, "O11": {"Vzz_1e21_V_per_m2": 3.01, "asymmetry": 0.36, "isotope": "17O", "quadrupole_coupling_size_MHz": 1.86, "highest_NQR_line_MHz": 0.546}, "O12": {"Vzz_1e21_V_per_m2": 4.99, "asymmetry": 0.96, "isotope": "17O", "quadrupole_coupling_size_MHz": 3.09, "highest_NQR_line_MHz": 0.823}}}, "structure": {"cell": {"a": 7.084, "b": 8.053, "c": 9.981, "alpha": 102.99, "beta": 104.14, "gamma": 103.19}, "sites": [["Zn", "1a", 0, 0, 0], ["Zn", "2i", 0.2814, 0.7815, 0.2753], ["Fe", "2i", 0.0539, 0.7249, 0.5056], ["Fe", "2i", 0.3764, 0.4473, 0.1084], ["Mo", "2i", 0.1032, 0.5907, 0.8299], ["Mo", "2i", 0.2258, 0.1727, 0.7803], ["Mo", "2i", 0.4026, 0.2271, 0.3929], ["O", "2i", 0.0118, 0.2554, 0.6965], ["O", "2i", 0.0752, 0.5768, 0.6462], ["O", "2i", 0.1315, 0.8124, 0.9185], ["O", "2i", 0.1276, 0.5268, 0.1462], ["O", "2i", 0.1691, 0.9589, 0.6593], ["O", "2i", 0.206, 0.1933, 0.969], ["O", "2i", 0.2373, 0.2696, 0.4903], ["O", "2i", 0.2799, 0.0167, 0.2545], ["O", "2i", 0.3246, 0.5294, 0.9097], ["O", "2i", 0.3631, 0.769, 0.4814], ["O", "2i", 0.4438, 0.3859, 0.3011], ["O", "2i", 0.4953, 0.2751, 0.7959]], "relaxed_in": "r²SCAN+U (U = 2.5 eV on Fe and 2.7 eV on Mo)", "starting_structure": "a calculated one from the Materials Project"}, "ground_state": {"method": "r²SCAN+U", "program": "dft", "energy_above_hull_meV_per_atom": 87, "magnetic_order": "ferrimagnetic", "kind_of_order_is_decided_in_this_method": false}, "notes_on_the_results": {"notes": ["Where the asymmetry is near 1, Vzz's sign and axis say little.", "The remaining notes are on the crystal's structure and ground state.", "Started from a learned potential's guess instead, DFT relaxes the crystal into another form, with space group P-1 and 13.06 Å³ per atom, which is 13 meV per atom lower, and which the energy above the hull doesn't count.", "The magnetic order is undecided, since the lowest states are too close to rank with confidence.", "The gap depends on the order: in r²SCAN+U and on the same k-points, another state, with opposed spins and no net moment, has a gap that is 0.05 eV wider.", "The electrons with a U may settle in several states, and this is the lowest that a search found in this cell."]}, "run_times": {"this_property": ["r²SCAN+U single point with electric field gradients (37 atoms, 96 k-points, spin-polarised): 94 s on 16 vCPUs (AMD EPYC)."]}}